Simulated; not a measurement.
{"formula": "Y2Ni4IrGe3", "space_group": "P-4m2", "property": "Mössbauer parameters", "of": {"nucleus": "193Ir"}, "method": {"name": "r²SCAN", "program": "dft", "known_error": "These runs use's own PAW data, which differ from the ground state's."}, "notes": ["Spin–orbit coupling is left out, which can move the gradients at and beside Ir. In our tests it moved some heavy elements' by next to nothing, and Bi's in Bi₂Se₃ by over half."], "values": {"sites": {"Ir": {"isomer_shift_mm_per_s": 0.81, "quadrupole_splitting_mm_per_s": -1.22, "Vzz_1e21_V_per_m2": -7.94, "asymmetry": 0, "Vzz_axis": "along c"}}}, "structure": {"cell": {"a": 3.972, "c": 9.99}, "sites": [["Y", "2g", 0, 0.5, 0.2499], ["Ni", "1a", 0, 0, 0], ["Ni", "1b", 0.5, 0.5, 0], ["Ni", "2g", 0, 0.5, 0.6407], ["Ir", "1c", 0.5, 0.5, 0.5], ["Ge", "1d", 0, 0, 0.5], ["Ge", "2g", 0, 0.5, 0.8727]], "relaxed_in": "r²SCAN", "starting_structure": "a calculated one from the Alexandria database"}, "ground_state": {"method": "r²SCAN", "program": "dft", "energy_above_hull_meV_per_atom": 79, "magnetic_order": "none"}, "notes_on_the_results": {"notes": ["The parameters are for atoms at rest. Velocities are for the γ ray of 73 keV. The splitting has the sign of eQVzz, for the ground level's tabulated quadrupole moment Q of +751 mb (Stone, IAEA, INDC(NDS)-0833, 2021).", "By Löwdin's projections in the DFT code, Ir's d orbitals hold 8.11 electrons, and dxy + dx²−y² − (dxz + dyz)/2 − dz² is −0.09, with z along the axis of Vzz. These counts move charge from anions to cations, so they compare only between sites with like neighbours, and to about 0.03 electron. A positive imbalance makes Vzz more positive, but uneven p orbitals, which aren't counted, often outweigh it.", "The isomer shift is against Ir metal, from the density at the nucleus by a straight line that is fitted to the measured shifts of 7 sites. So few sites make the known error itself unsure, and five of them are complex ions, which we calculated in salts of our own choice."]}, "run_times": {"this_property": ["r²SCAN single point with electric field gradients (10 atoms, 2,560 k-points): 2.8 min on 4 vCPUs (Intel Xeon).", "r²SCAN single point with electric field gradients on a coarser k-mesh as a check (10 atoms, 1,152 k-points): 97 s on 4 vCPUs (Intel Xeon).", "r²SCAN single point (10 atoms, 588 k-points): 64 s on 4 vCPUs (AMD EPYC).", "Together these used 22 vCPU-minutes."]}}